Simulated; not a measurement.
{"material": "amorphous AlN", "defect": "interstitial H", "method": "These results are calculated by density functional theory, in the hybrid HSE06 unless a key names another functional. The film is modelled by 6 periodic cells, with no surface, which were chosen from 12 for a low energy and a wide gap. First the learned potential PET-MAD-S 1.6 quenched them from the melt at about 100 K/ps, with springs to keep hot anions from pairing. r²SCAN then aged each by keeping whichever of over 100 local disturbances lowered it, and r²SCAN+rVV10 relaxed it to zero stress. Plain r²SCAN then relaxed its atoms once more. Each site is a random hollow of a cell. The film only relaxes about the defect, and isn't melted or annealed with it, so an impurity that was there during growth may be bonded otherwise. The search can move the defect by a bond or more, and to another place at each charge. Our plane-wave PAW DFT code relaxed each charge at fixed volume and spin, first in r²SCAN (500 eV) from distorted starts and from the neighbouring charges' structures, and then in HSE06 (450 eV) from the best of those, at the k-point (¼, ¼, ¼), with Γ too for the band edges. Spin–orbit coupling and zero-point motion are left out. Charged cells have Kumagai and Oba's correction, and vertical levels that of Gake et al., both in our own code, with the film's dielectric constants from perturbation theory in r²SCAN, at Γ in one to three of its cells.", "known_error": "In our tests, mostly on vacancies, H and main-group guests in oxides and nitrides, a site's thermodynamic level in HSE06 moved by 0.05 eV in VASP at the same structures (root mean square), by 0.2 in a cell four times as large, and by 0.2 with 60% more starts, which moved a mean of six sites by 0.1. Most hardly moved, and a few by 1 eV or more. Those starts moved HSE06's vertical levels by 0.4 eV, and formation energies in both HSE06 and r²SCAN by 0.2, apart from two sites in Si₃N₄. Where we compared them, HSE06's gaps of such cells lay from about 1.5 eV under measured ones (SiO₂ and AlN) to about 1 over (Nb₂O₅), so whether a level near an edge is in a real film's gap isn't settled.", "check_against_measurements": "We found no measured level of an identified defect in an amorphous nitride. In HSE06, eleven vertical levels in amorphous oxides were 0.9 eV from measured absorption, photoemission and detrapping energies (root mean square), which misses our bar of 0.6, though an absorption also has the attraction that these leave out. The error in a change was 1.2 eV, against 2.1 for predicting none. HSE06's thermodynamic levels in two silicate glasses failed against redox potentials in melts: under 80% of pairs were in order, and changes were worse than predicting none. A melt compensates each charge and these cells don't, and the errors follow the defect's charge, by about 1 eV for each unit.", "definitions": "A level is the Fermi level at which two relaxed charges are equal in energy, whatever barrier lies between them. A vertical level keeps the atoms of its first charge, and has no attraction between electron and hole. Each method's edges are its own highest filled and lowest empty levels of the same cell with nothing added. They can be tail states, and they and the film's own traps can lie on the miscoordinated atoms that a fast quench leaves. U is the level at which a charge gains an electron less that at which it loses one. It is given only at sites where every carrier is on or beside the defect, so its mean needn't be the difference of the mean levels. A carrier counts as spread if under about half of it lies in a sphere of 15 atoms' volume. So small a cell can't hold a shallow, hydrogen-like state. A state with no unpaired electron is spin-restricted. Each method has its own state of each charge, which is the lowest that it found, except that one with a spread carrier has to be 0.7 eV lower to count, and one with a carrier trapped elsewhere 0.5 eV. Charges that weren't tried can be lower, as the film itself can trap further carriers. A bond is any contact within 0.45 Å of the covalent radii's sum that no third atom bridges at over 80°. Formation energies have the Fermi level at the method's own valence edge, and exchange atoms with H₂ molecules. They leave out what the glass itself gained, where undoing the defect shows a gain. An atom's spin or share is that in its Voronoi cell.", "charges_tried": ["+1", "0", "−1"], "site": "1 of 6", "place_angstrom": [7.24, 3.47, 5.66], "the_host_cells_atoms_by_number_of_bonds_in_r2scan": {"Al": {"3": 3, "4": 49, "5": 2}, "N": {"3": 2, "4": 51, "5": 1}}, "structure_before_relaxing_made_from_the_r2scan_host": {"lattice_angstrom": [[10.972, -0.127, -0.09], [-0.129, 10.337, -0.141], [-0.092, -0.14, 10.443]], "positions_angstrom": {"Al1": [5.47, 5.63, 4.34], "Al2": [7.01, 1.34, 4.86], "Al3": [6.74, 2.03, 1.72], "Al4": [10.19, 6.32, 4.29], "Al5": [3.84, 8.6, 9.27], "Al6": [10.75, 4.83, 9.37], "Al7": [0.8, 8.57, 9.4], "Al8": [9.38, 4.44, 1.67], "Al9": [1.65, 6.93, 5.14], "Al10": [2.84, 5.23, 2.66], "Al11": [7.05, 6.81, 0.55], "Al12": [7.99, 4.62, 7.83], "Al13": [0.64, 9.15, 3.95], "Al14": [5.4, 4.92, 1.94], "Al15": [9.89, 7.21, 7.39], "Al16": [7.62, 1.52, 7.86], "Al17": [5.3, 0.27, 7.46], "Al18": [8.82, 9.22, 3.79], "Al19": [3.38, 9.88, 4.87], "Al20": [5.1, 5.78, 8.97], "Al21": [0.51, 3.76, 3.93], "Al22": [2.85, 6.71, 0.05], "Al23": [0.71, 2.56, 0.64], "Al24": [5.67, 0.58, 10.02], "Al25": [2.01, 1.23, 3.03], "Al26": [10.78, 9.93, 0.9], "Al27": [3.81, 2.55, 0.87], "Al28": [4.61, 7.52, 6.63], "Al29": [10.83, 4.55, 6.49], "Al30": [7.0, 8.49, 8.48], "Al31": [8.34, 4.03, 4.35], "Al32": [1.98, 2.13, 6.27], "Al33": [9.34, 7.15, -0.18], "Al34": [4.79, 7.89, 2.25], "Al35": [5.08, 0.34, 2.57], "Al36": [6.36, 3.67, 9.68], "Al37": [7.57, 9.3, 1.2], "Al38": [2.52, 3.76, 8.76], "Al39": [2.58, 9.75, 1.14], "Al40": [0.64, 7.19, 1.79], "Al41": [4.37, 2.76, 3.86], "Al42": [7.81, 6.54, 2.83], "Al43": [3.14, 4.66, 5.68], "Al44": [10.6, 0.41, 8.47], "Al45": [9.1, 2.41, 10.29], "Al46": [0.74, 9.64, 6.51], "Al47": [8.67, 9.6, 6.28], "Al48": [2.26, 6.15, 7.94], "Al49": [7.73, 6.75, 5.73], "Al50": [2.4, 0.83, 9.16], "Al51": [5.85, 8.85, 4.79], "Al52": [9.99, 1.54, 5.62], "Al53": [9.47, 1.6, 2.7], "Al54": [5.18, 3.38, 6.76], "N55": [8.71, 6.1, 1.23], "N56": [3.77, 8.3, 0.71], "N57": [3.51, 0.99, 1.84], "N58": [4.13, 0.13, 9.01], "N59": [1.88, 8.89, 5.3], "N60": [8.19, 7.98, 7.05], "N61": [5.94, 7.04, 5.39], "N62": [6.19, 1.79, 6.59], "N63": [10.28, 0.98, 10.23], "N64": [6.8, 0.02, 8.61], "N65": [6.06, 4.54, 7.99], "N66": [1.33, 0.89, 7.56], "N67": [0.32, 3.02, 5.7], "N68": [9.24, 0.91, 7.22], "N69": [8.5, 4.9, 6.07], "N70": [7.76, 8.08, 10.09], "N71": [6.0, 5.39, 0.2], "N72": [1.4, 10.07, 10.19], "N73": [8.68, 7.36, 4.2], "N74": [1.93, 4.93, 4.28], "N75": [0.96, 4.72, 8.14], "N76": [0.52, 7.38, 3.55], "N77": [1.17, 9.91, 2.4], "N78": [2.24, 7.64, 8.94], "N79": [10.5, 3.85, 0.26], "N80": [7.4, 9.87, 4.85], "N81": [2.93, 1.44, 4.68], "N82": [0.0, 6.48, 6.11], "N83": [4.41, 6.22, 2.89], "N84": [2.27, 2.5, 10.09], "N85": [6.92, 4.95, 3.31], "N86": [10.84, 8.04, 0.34], "N87": [8.68, 2.14, 4.41], "N88": [3.38, 5.31, 9.24], "N89": [8.44, 2.71, 1.56], "N90": [4.63, 9.35, 6.15], "N91": [3.94, 3.73, 2.26], "N92": [9.92, 4.64, 3.47], "N93": [5.26, 7.59, 8.43], "N94": [9.4, 5.9, 8.72], "N95": [4.79, 4.11, 5.09], "N96": [5.9, 1.79, 3.42], "N97": [3.23, 3.27, 7.09], "N98": [8.01, 3.02, 8.94], "N99": [3.1, 6.41, 6.32], "N100": [10.26, 9.9, 5.0], "N101": [9.12, 10.03, 2.12], "N102": [0.51, 2.34, 2.6], "N103": [4.54, 9.26, 3.49], "N104": [6.39, 0.22, 1.23], "N105": [1.79, 5.93, 1.28], "N106": [6.67, 7.82, 2.07], "N107": [5.6, 2.51, 0.18], "N108": [10.71, 8.84, 7.85], "H109": [7.24, 3.47, 5.66]}}, "gap_in_hse06_ev": 3.72, "gap_in_r2scan_ev": 2.96, "levels": [{"charges": "+1/0", "above_valence_edge_in_hse06_ev": 2.73, "below_conduction_edge_in_hse06_ev": 1.0, "above_valence_edge_in_r2scan_ev": 2.04, "notes_on_hse06": ["Here a carrier lies mainly on the film's atoms beyond the defect's first neighbours at charge 0, in a trap that the film has anyway or that the defect made."]}, {"charges": "0/−1", "above_valence_edge_in_hse06_ev": 3.11, "below_conduction_edge_in_hse06_ev": 0.62, "above_valence_edge_in_r2scan_ev": 2.46, "notes_on_hse06": ["Here a carrier lies mainly on the film's atoms beyond the defect's first neighbours at charge 0, in a trap that the film has anyway or that the defect made."]}], "vertical_levels": [{"from_charge": "−1", "to_charge": "0", "above_valence_edge_in_hse06_ev": 0.3, "below_conduction_edge_in_hse06_ev": 3.43}], "states_in_hse06": [{"charge": "+1", "unpaired_electrons": 0, "carriers": "on or beside the defect", "lowest_of_the_charges_tried_at_fermi_levels": "below 2.73 eV", "formation_energy_in_hse06_ev": -2.12, "formation_energy_in_r2scan_ev": -1.41, "correction_included_in_hse06_ev": 0.2, "bonds_of_the_added_H": "N at 1.03 Å", "unpaired_electrons_tried_in_either_method": [0], "starts": {"HSE06": 1, "r²SCAN": 14}, "largest_force_ev_per_angstrom": 0.026, "relaxed_positions_of_atoms_that_moved_over_0.15_angstrom": {"Al29": [11.31, 4.51, 6.4], "N69": [8.03, 4.93, 5.99], "H109": [7.04, 4.66, 5.97]}}, {"charge": "0", "unpaired_electrons": 1, "carriers": "some trapped elsewhere in the film", "lowest_of_the_charges_tried_at_fermi_levels": "above 2.73 eV and below 3.11 eV", "formation_energy_in_hse06_ev": 0.61, "formation_energy_in_r2scan_ev": 0.63, "bonds_of_the_added_H": "N at 1.03 Å", "atoms_with_most_spin": [{"atom": "Al29", "spin": 0.35, "from_the_added_atom_angstrom": 4.1, "bonds": "N at 1.85, N at 1.90, N at 1.91 Å"}, {"atom": "Al12", "spin": 0.15, "from_the_added_atom_angstrom": 2.2, "bonds": "N at 1.94, N at 1.95, N at 2.03, N at 2.04 Å"}], "other_minima": [{"uncorrected_energy_over_this_in_hse06_ev": 1.72, "unpaired_electrons": 1, "carriers": "on or beside the defect"}], "unpaired_electrons_tried_in_either_method": [1], "starts": {"HSE06": 2, "r²SCAN": 17}, "largest_force_ev_per_angstrom": 0.007, "relaxed_positions_of_atoms_that_moved_over_0.15_angstrom": {"Al6": [10.64, 4.7, 9.21], "Al29": [10.98, 4.39, 6.59], "Al49": [7.64, 6.87, 5.68], "N69": [7.96, 4.95, 5.93], "N82": [-0.13, 6.34, 6.11], "H109": [6.96, 4.72, 5.96]}}, {"charge": "−1", "unpaired_electrons": 0, "lowest_of_the_charges_tried_at_fermi_levels": "above 3.11 eV", "formation_energy_in_hse06_ev": 3.72, "formation_energy_in_r2scan_ev": 3.09, "correction_included_in_hse06_ev": 0.16, "bonds_of_the_added_H": "Al at 1.65, Al at 1.79 Å", "unpaired_electrons_tried_in_either_method": [0], "starts": {"HSE06": 1, "r²SCAN": 14}, "largest_force_ev_per_angstrom": 0.015, "relaxed_positions_of_atoms_that_moved_over_0.15_angstrom": {"Al2": [7.04, 1.53, 4.89], "N69": [8.66, 4.96, 6.14], "N87": [8.82, 2.06, 4.34], "H109": [6.97, 3.29, 5.22]}}]}